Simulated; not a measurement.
{"material": "amorphous SiO₂/largely crystalline HfO₂ with an oxide layer of 75% Ca and 25% In", "family": "dipole layers between amorphous silica and largely crystalline hafnia", "design": {"dopant": "In", "codopant": "Ca", "share": 75}, "added_cations_1e14_per_cm2": {"Ca": 5.44, "In": 1.81}, "method": "Learned potentials made this structure. NEP89 quenched the two films, and PET-MAD relaxed them, and then, with every mass set to 25 u, melted the middle of the stack at 5000 K, held it at 3200 K for 4.5 ps, cooled it to 1400 K in 9 ps and then to 100 K, and relaxed it. r²SCAN at 500 eV (PAW, Γ point, dipole correction) then relaxed it for up to 12 steps, towards 0.12 eV/Å. Atoms tagged 0 stayed where the potentials put them, and those tagged 2 moved as one body. The undoped stacks' and crystalline oxides' values were calculated beforehand in the DFT code, with the same PAW files. A threshold shift is the vacuum step of a blank, which is the same stack with a layer of HfO₂, less this stack's.", "check_against_measurements": "This method missed its check: for six elements, differences between mean shifts were 0.32 V off, where 0.25 was allowed and predicting no change gives 0.44. That supports a large change's direction, and not its size. The other quantities are unchecked. No measured shift was compared for Ca. No measured shift was compared for In.", "limits": "There is no silicon channel, gate metal or fixed charge, and the layer was put at the interface by hand. The potentials have no explicit long-range electrostatics. PET-MAD's energies favour large dipoles more than r²SCAN's do, so it probably exaggerates differences between layers. The slab's free faces can set its gap. The melt's height is fixed by an assumed volume for each oxide, which the added thickness mostly repeats.", "note": "This is one small glass. Its step scatters from glass to glass by 0.6 to 1.2 V, depending on the layer, so only the mean of many is a prediction. A state's shares are as the DFT code divides it among the atoms, and another division would give other shares.", "zero_of_the_shifts": "The blank only adds HfO₂ to HfO₂, which should shift nothing, yet its vacuum step lies 0.26 ± 0.05 V from that of the stack with no layer, for an unknown cause. So the zero of these shifts is unsure by about that much, and those from the blank were mostly more negative than the measured ones.", "threshold_shift_of_all_cells_V": {"mean": -0.703, "standard_error": 0.071, "cells": 127, "mean_from_the_stack_with_no_layer": -0.442}, "r2SCAN": {"vacuum_step_hafnia_less_silica_eV": -2.229, "slab_gap_eV": 2.959, "highest_filled_state_shares": {"O": 0.94, "Si": 0.04, "Hf": 0.0, "Ca": 0.02, "In": 0.0}, "lowest_empty_state_shares": {"O": 0.55, "Si": 0.02, "Hf": 0.13, "Ca": 0.02, "In": 0.28}, "threshold_shift_V": 0.68, "largest_force_left_eV_per_angstrom": 0.267, "dopants": {"Ca": {"effective_coordination_number": 4.84, "oxygen_bond_angstrom": 2.335, "share_of_its_oxygens_on_Si": 0.62, "share_of_its_oxygens_on_Hf": 0.58}, "In": {"effective_coordination_number": 5.0, "oxygen_bond_angstrom": 2.161, "share_of_its_oxygens_on_Si": 0.36, "share_of_its_oxygens_on_Hf": 0.82}}, "Si_O_Si_bridges": 42, "oxygens_on_one_Si": 13, "O_O_bonds": 0}, "structure_from_the_learned_potentials": {"cell_angstrom": [10.5, 10.5, 29.0], "elements": "O O Si O O O O O O O Si O O O Si Si O O Si Si O O Si Si O O Si O Si Si O Si Si Si Si Si O Si Si O Si O Si O O O O O Si O O O O O O Si O O O O O O O Si O O Si O O O O O Hf O O Hf O O O O O Hf Hf Hf O Hf O O O O Hf O O O Hf O O Hf Hf O O O O O O O Hf O O O Hf Hf Hf O O O O O O O O Hf O O O Hf Hf Hf O Hf O Hf O O Hf O O O O Hf Hf Hf O O O O Ca Ca O O Ca Ca Ca In O Ca O In O O O", "tags": "01011101001011010000100101111100011100000000010100001111011111011111100021121221221111222221221111221121121221112112212122112112122221121122122111111111111111111", "positions_angstrom": [[8.918, 8.432, 8.472], [2.802, 0.839, 11.997], [9.775, 1.052, 7.238], [7.04, 9.783, 10.514], [0.626, 9.624, 9.883], [5.284, 0.969, 11.256], [4.837, 8.443, 8.07], [10.477, 6.147, 13.82], [6.283, 1.078, 8.686], [0.777, 1.049, 6.651], [7.553, 8.651, 11.626], [5.702, 6.305, 5.641], [0.446, 1.203, 11.415], [4.477, 6.636, 9.958], [7.134, 6.383, 6.514], [1.265, 0.711, 12.791], [3.78, 4.45, 5.386], [2.109, 9.531, 5.526], [1.842, 8.138, 6.367], [5.511, 2.351, 8.04], [9.48, 8.947, 15.233], [2.535, 3.349, 7.34], [4.111, 5.93, 6.037], [8.316, 3.619, 10.557], [6.579, 3.515, 7.817], [10.166, 0.532, 13.482], [0.665, 0.771, 9.878], [4.184, 9.244, 12.44], [10.294, 5.236, 15.162], [10.02, 8.34, 9.746], [4.159, 5.885, 7.661], [8.142, 3.76, 7.539], [2.794, 3.078, 8.909], [2.131, 2.958, 14.966], [3.557, 5.533, 10.786], [3.256, 9.248, 13.768], [8.94, 2.442, 6.939], [2.239, 0.499, 6.224], [9.228, 8.556, 6.881], [8.087, 7.658, 6.112], [5.133, 6.892, 8.504], [8.111, 5.044, 6.514], [3.501, 2.99, 6.076], [4.367, 2.756, 9.109], [4.866, 2.257, 6.566], [9.624, 3.828, 11.445], [2.849, 6.98, 5.718], [7.226, 4.686, 11.082], [3.508, 9.333, 8.399], [3.264, 0.193, 7.505], [6.653, 6.576, 8.056], [2.259, 8.384, 7.936], [9.074, 8.342, 11.129], [2.582, 6.103, 11.904], [3.423, 3.736, 14.433], [3.976, 10.47, 11.353], [0.204, 7.961, 6.424], [2.69, 4.419, 9.886], [7.633, 2.083, 10.691], [6.709, 7.209, 11.726], [1.699, 9.721, 13.483], [1.547, 2.011, 13.761], [8.663, 4.085, 9.05], [6.631, 0.84, 10.281], [3.614, 9.813, 9.93], [0.312, 6.991, 9.746], [6.347, 5.616, 12.049], [1.853, 1.817, 9.37], [0.798, 3.958, 15.044], [9.102, 10.183, 6.629], [2.8, 1.732, 5.293], [9.939, 0.973, 8.858], [10.35, 7.909, 23.28], [5.083, 10.244, 20.108], [9.971, 1.963, 18.857], [6.849, 2.662, 23.282], [1.564, 5.162, 20.091], [1.602, 3.955, 23.654], [3.349, 1.186, 21.893], [4.865, 6.98, 16.201], [10.348, 9.161, 21.696], [3.35, 2.66, 23.28], [7.64, 2.896, 15.912], [0.057, 8.999, 19.581], [0.116, 4.724, 17.994], [8.607, 10.437, 14.361], [8.6, 1.516, 23.707], [3.349, 6.437, 21.895], [6.851, 6.436, 21.894], [8.598, 9.205, 23.654], [8.6, 5.324, 22.182], [8.561, 9.955, 19.894], [10.35, 6.439, 21.891], [1.598, 1.514, 23.705], [3.715, 8.596, 16.496], [6.629, 4.826, 17.697], [1.944, 7.927, 16.868], [0.005, 3.704, 19.605], [3.35, 7.91, 23.282], [5.099, 1.514, 23.706], [1.584, 10.445, 20.062], [8.846, 4.553, 15.51], [10.349, 1.188, 21.894], [6.293, 5.19, 13.594], [5.768, 2.614, 15.726], [5.1, 6.764, 23.706], [5.257, 6.282, 18.025], [6.849, 9.16, 21.698], [10.349, 3.911, 21.7], [6.803, 10.212, 17.872], [6.652, 9.082, 19.461], [8.631, 0.68, 18.079], [6.851, 7.909, 23.281], [1.869, 7.913, 19.554], [3.286, 5.456, 18.105], [5.095, 3.955, 23.655], [8.596, 3.956, 23.656], [4.893, 2.778, 19.141], [6.85, 1.187, 21.895], [10.042, 7.292, 18.819], [8.602, 6.764, 23.707], [5.099, 0.074, 22.182], [4.551, 8.203, 18.497], [1.92, 2.709, 19.269], [3.349, 3.91, 21.697], [3.363, 4.02, 19.571], [6.71, 3.767, 19.415], [1.598, 0.075, 22.179], [5.185, 5.22, 20.003], [5.099, 5.325, 22.182], [5.099, 9.204, 23.655], [8.598, 0.075, 22.182], [6.849, 3.909, 21.699], [3.219, 10.336, 17.8], [3.282, 9.365, 19.604], [1.598, 9.205, 23.653], [2.321, 2.153, 16.355], [8.576, 4.603, 19.91], [3.35, 9.159, 21.697], [10.35, 2.66, 23.282], [1.305, 6.389, 18.182], [1.599, 5.325, 22.182], [1.598, 6.764, 23.707], [7.452, 2.389, 18.081], [7.793, 2.11, 14.037], [8.686, 1.109, 16.143], [9.819, 2.782, 13.296], [3.98, 5.832, 13.946], [7.508, 9.405, 13.052], [10.454, 10.112, 17.911], [4.972, 1.367, 17.365], [5.463, 2.919, 13.51], [0.387, 5.792, 11.493], [1.447, 1.148, 17.965], [2.885, 7.8, 14.454], [8.638, 5.99, 17.712], [6.945, 7.287, 18.729], [0.691, 7.952, 14.941], [0.149, 6.354, 16.292], [4.813, 4.958, 11.706], [3.97, 9.987, 15.03]]}, "structure_after_r2SCAN": {"cell_angstrom": [10.5, 10.5, 29.0], "elements": "O O Si O O O O O O O Si O O O Si Si O O Si Si O O Si Si O O Si O Si Si O Si Si Si Si Si O Si Si O Si O Si O O O O O Si O O O O O O Si O O O O O O O Si O O Si O O O O O Hf O O Hf O O O O O Hf Hf Hf O Hf O O O O Hf O O O Hf O O Hf Hf O O O O O O O Hf O O O Hf Hf Hf O O O O O O O O Hf O O O Hf Hf Hf O Hf O Hf O O Hf O O O O Hf Hf Hf O O O O Ca Ca O O Ca Ca Ca In O Ca O In O O O", "tags": "01011101001011010000100101111100011100000000010100001111011111011111100021121221221111222221221111221121121221112112212122112112122221121122122111111111111111111", "positions_angstrom": [[8.918, 8.432, 8.472], [2.922, 0.95, 12.057], [9.775, 1.052, 7.238], [6.991, 9.702, 10.429], [0.674, 9.567, 9.747], [5.369, 0.98, 11.264], [4.837, 8.443, 8.07], [10.777, 5.607, 13.766], [6.283, 1.078, 8.686], [0.777, 1.049, 6.651], [7.551, 8.541, 11.492], [5.702, 6.305, 5.641], [0.552, 1.007, 11.402], [4.45, 6.691, 9.952], [7.134, 6.383, 6.514], [1.36, 0.709, 12.821], [3.78, 4.45, 5.386], [2.109, 9.531, 5.526], [1.842, 8.138, 6.367], [5.511, 2.351, 8.04], [9.621, 8.57, 14.869], [2.535, 3.349, 7.34], [4.111, 5.93, 6.037], [8.532, 3.473, 10.524], [6.579, 3.515, 7.817], [10.259, 0.418, 13.474], [0.699, 0.711, 9.833], [4.264, 9.29, 12.437], [10.506, 4.8, 15.166], [10.053, 8.301, 9.729], [4.159, 5.885, 7.661], [8.142, 3.76, 7.539], [2.794, 3.078, 8.909], [2.309, 2.748, 14.972], [3.784, 5.403, 10.73], [3.386, 9.184, 13.791], [8.94, 2.442, 6.939], [2.239, 0.499, 6.224], [9.228, 8.556, 6.881], [8.087, 7.658, 6.112], [5.133, 6.892, 8.504], [8.111, 5.044, 6.514], [3.501, 2.99, 6.076], [4.367, 2.756, 9.109], [4.866, 2.257, 6.566], [9.983, 3.504, 11.168], [2.849, 6.98, 5.718], [7.693, 4.482, 11.482], [3.508, 9.333, 8.399], [3.264, 0.193, 7.505], [6.653, 6.576, 8.056], [2.259, 8.384, 7.936], [9.114, 8.436, 11.088], [2.931, 5.828, 12.004], [3.663, 3.339, 14.366], [4.021, 10.516, 11.359], [0.204, 7.961, 6.424], [2.701, 4.427, 9.872], [7.752, 1.978, 10.661], [6.831, 7.033, 11.492], [1.909, 9.831, 13.611], [1.428, 2.114, 13.739], [8.663, 4.085, 9.05], [6.681, 0.784, 10.246], [3.628, 9.862, 9.934], [0.3, 6.922, 9.821], [6.485, 5.466, 11.933], [1.857, 1.817, 9.366], [1.399, 4.008, 15.515], [9.102, 10.183, 6.629], [2.8, 1.732, 5.293], [9.939, 0.973, 8.858], [10.316, 7.312, 23.176], [5.048, 9.707, 20.021], [10.008, 1.44, 18.642], [6.816, 2.065, 23.179], [1.526, 4.598, 19.979], [1.569, 3.358, 23.551], [3.316, 0.589, 21.789], [4.854, 6.49, 16.124], [10.314, 8.564, 21.593], [3.316, 2.063, 23.177], [7.708, 2.402, 15.811], [0.027, 8.484, 19.476], [0.025, 4.229, 17.892], [8.698, 10.108, 14.174], [8.566, 0.919, 23.603], [3.316, 5.84, 21.791], [6.817, 5.839, 21.791], [8.564, 8.608, 23.551], [8.566, 4.727, 22.078], [8.54, 9.45, 19.805], [10.317, 5.842, 21.787], [1.565, 0.917, 23.601], [3.745, 8.127, 16.412], [6.631, 4.329, 17.592], [2.004, 7.253, 16.661], [-0.03, 3.172, 19.48], [3.316, 7.313, 23.178], [5.066, 0.917, 23.602], [1.544, 9.908, 19.971], [9.203, 3.8, 15.197], [10.316, 0.591, 21.79], [6.129, 5.167, 13.466], [5.845, 2.255, 15.589], [5.067, 6.167, 23.603], [5.219, 5.761, 17.946], [6.815, 8.563, 21.594], [10.315, 3.314, 21.596], [6.814, 9.649, 17.762], [6.616, 8.575, 19.358], [8.596, 0.135, 17.952], [6.817, 7.312, 23.178], [1.856, 7.402, 19.366], [3.263, 4.932, 18.021], [5.062, 3.358, 23.552], [8.563, 3.359, 23.553], [4.861, 2.263, 18.912], [6.816, 0.59, 21.791], [10.031, 6.748, 18.816], [8.568, 6.167, 23.603], [5.066, -0.523, 22.078], [4.517, 7.691, 18.401], [1.903, 2.177, 19.105], [3.316, 3.313, 21.593], [3.345, 3.472, 19.45], [6.675, 3.216, 19.275], [1.565, -0.522, 22.076], [5.154, 4.663, 19.904], [5.066, 4.728, 22.079], [5.065, 8.607, 23.551], [8.565, -0.522, 22.078], [6.816, 3.312, 21.595], [3.107, 9.796, 17.684], [3.246, 8.858, 19.502], [1.564, 8.608, 23.549], [2.466, 1.67, 16.203], [8.542, 4.064, 19.833], [3.316, 8.562, 21.594], [10.316, 2.063, 23.179], [1.269, 5.856, 18.049], [1.565, 4.728, 22.079], [1.565, 6.167, 23.603], [7.52, 1.893, 17.996], [7.78, 1.726, 13.91], [8.6, 0.561, 16.018], [9.675, 2.601, 13.112], [3.99, 5.558, 14.056], [7.418, 9.204, 12.952], [10.409, 9.552, 17.77], [4.679, 0.974, 16.911], [5.582, 2.647, 13.318], [0.754, 5.432, 11.294], [1.395, 0.642, 17.786], [2.954, 7.685, 14.338], [8.593, 5.536, 17.724], [6.888, 6.761, 18.68], [0.762, 7.481, 14.848], [-0.142, 6.019, 16.251], [5.191, 4.685, 11.181], [4.211, 9.671, 15.125]]}, "run_times": ["melt and quench of 2 cells with the learned potential PET-MAD, 64 runs (161 atoms): 2,178 to 7,550 s each on 4 vCPUs (AMD EPYC, Intel Xeon).", "r²SCAN relaxation, 127 runs (161 atoms): 115 to 838 s each on 16 vCPUs (AMD EPYC, Intel Xeon).", "HSE06 single point, 4 runs (161 atoms): 594 to 730 s each on 16 vCPUs (AMD EPYC)."]}